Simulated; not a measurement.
{"formula": "La2Ni4SnP3", "space_group": "P-4m2", "property": "Mössbauer parameters", "of": {"nucleus": "119Sn"}, "method": {"name": "r²SCAN", "program": "dft", "known_error": "In our tests its isomer shifts missed 27 measured ones by 0.12 mm/s on average, and its splittings were typically a quarter off, and too large for tin(II)."}, "notes": ["The parameters are for atoms at rest. Velocities are for the γ ray of 23.87 keV. The splitting has the sign of eQVzz, for the excited level's tabulated quadrupole moment Q of −132 mb (Stone, IAEA, INDC(NDS)-0833, 2021).", "The isomer shift is against CaSnO₃ or SnO₂, from the density at the nucleus by a straight line that is fitted to the measured shifts of 27 sites. How well it ranks similar crystals hasn't been tested.", "Spin–orbit coupling is left out, which can move the gradients at and beside Sn. In our tests it moved some heavy elements' by next to nothing, and Bi's in Bi₂Se₃ by over half."], "structure": {"cell": {"a": 4.115, "c": 9.748}, "sites": [["La", "2g", 0, 0.5, 0.2322], ["Ni", "1a", 0, 0, 0], ["Ni", "1b", 0.5, 0.5, 0], ["Ni", "2g", 0, 0.5, 0.6423], ["Sn", "1c", 0.5, 0.5, 0.5], ["P", "1d", 0, 0, 0.5], ["P", "2g", 0, 0.5, 0.8788]], "relaxed_in": "r²SCAN", "starting_structure": "a calculated one from the Alexandria database"}, "values": {"sites": {"Sn": {"isomer_shift_mm_per_s": 1.96, "quadrupole_splitting_mm_per_s": 2.16, "Vzz_1e21_V_per_m2": -26.1, "asymmetry": 0, "Vzz_axis": "along c"}}}, "ground_state": {"method": "r²SCAN", "program": "dft", "energy_above_hull_meV_per_atom": 106, "magnetic_order": "none"}, "notes_on_the_results": {"notes": ["By Löwdin's projections, Sn's valence shell holds 1.42 s and 2.78 p electrons, of which the p orbital along the axis of Vzz holds 1.13 electrons, and the two across it 0.82 each on average. These counts move charge from anions to cations, so they compare only between sites with like neighbours, and to about 0.03 electron. In our tests such counts followed large changes of a gradient, but not always those of about 10%. In a few test crystals an s electron was worth about +3.6 mm/s of shift, and a p electron −0.4."]}, "run_times": {"this_property": ["r²SCAN single point with electric field gradients (10 atoms, 2,352 k-points): 33 s on 16 vCPUs (AMD EPYC).", "r²SCAN single point with electric field gradients (10 atoms, 1,152 k-points): 73 s on 4 vCPUs (AMD EPYC).", "r²SCAN single point (10 atoms, 576 k-points): 50 s on 4 vCPUs (AMD EPYC).", "Together these used 17 vCPU-minutes."]}}